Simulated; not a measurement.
{"formula": "Sr2NiPt3Sb4", "space_group": "P-4m2", "property": "plasma frequency and Fermi velocity", "method": {"name": "r²SCAN", "program": "The DFT code and BoltzTraP2 26.3.1", "known_error": "In our tests on 28 metals, its plasma frequencies missed the measured ones by 13% in the median and were mostly too high, most of all in the magnets Fe and FeSn, at 1.7 and 2.6 times the measured."}, "notes": ["BoltzTraP2 interpolated the bands from 594 irreducible k-points. The sums over the Fermi surface are at 300 K, without spin–orbit coupling. The plasma frequency is Drude's, unscreened. All electrons are taken to have one mean free path λ, which isn't calculated. Correlations that make electrons heavier are left out."], "structure": {"cell": {"a": 4.637, "c": 10.643}, "sites": [["Sr", "2g", 0, 0.5, 0.2386], ["Ni", "1a", 0, 0, 0], ["Pt", "1b", 0.5, 0.5, 0], ["Pt", "2g", 0, 0.5, 0.6286], ["Sb", "1c", 0.5, 0.5, 0.5], ["Sb", "1d", 0, 0, 0.5], ["Sb", "2g", 0, 0.5, 0.8782]], "relaxed_in": "r²SCAN", "starting_structure": "a calculated one from the Alexandria database"}, "values": {"plasma_frequency_eV": 3.85, "rms_fermi_velocity_1e5_m_per_s": 4.98, "resistivity_times_mean_free_path_1e-16_ohm_m2": 18.6, "lowest_plasma_frequency_eV": 2.9, "highest_plasma_frequency_eV": 4.24, "resistivity_times_mean_free_path_along_best_axis_1e-16_ohm_m2": 15.0, "resistivity_times_mean_free_path_along_worst_axis_1e-16_ohm_m2": 36.0}, "ground_state": {"method": "r²SCAN", "program": "dft", "energy_above_hull_meV_per_atom": 42, "magnetic_order": "none"}, "notes_on_the_results": {"notes": ["The plasma frequency is 4.24 eV in the ab plane and 2.90 along c, with a root mean square of 3.85. On their own k-mesh, these sums have 0.52 states per eV and atom at the Fermi level.", "The resistivity times λ is 15.0 × 10⁻¹⁶ Ω m² in the ab plane and 36.0 along c, with a harmonic mean of 18.6."]}, "run_times": {"this_property": ["r²SCAN single point with band energies (10 atoms, 196 k-points, bands at 40 k-points): 30 s on 4 vCPUs (AMD EPYC).", "r²SCAN single point with band energies, 6 runs (10 atoms, 196 k-points): from 15 s (bands at 105 k-points) to 40 s (bands at 320 k-points) on 16 vCPUs (AMD EPYC), summing to 3.0 min.", "BoltzTraP2, band interpolation and Boltzmann transport, 4 runs (10 atoms, 5 bands): from 5 s (40 irreducible k-points) to 8 s (594 irreducible k-points) on 4 vCPUs (Intel Xeon), summing to 24 s.", "Together these used 51 vCPU-minutes."]}}